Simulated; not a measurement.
{"formula": "In2Te", "space_group": "Cmcm", "property": "vacancy", "of": {"defect": "Te vacancy", "charge": 0}, "method": {"name": "r²SCAN+rVV10 supercell, relaxed in a fixed cell", "program": "dft", "known_error": "In 25 pure metals the vacancy's energy was 0.3 eV from the measured one on average and up to 1.1 eV off; no alloy or metallic compound was checked, and of magnetic compounds only two oxides, whose O vacancies were 0.3 and 0.9 eV too high."}, "notes": ["It is in a supercell of 48 atoms that repeats every 10.7 Å.", "Its cell was run without spin, so no moment was looked for.", "In the compound the chemical potential of Te is at most its element's, and wherever it is lower, the vacancy costs less by as much.", "The values leave out spin–orbit coupling."], "caution": "The crystal's structure or ground state is in some doubt; see the notes after the results.", "values": {"formation_energy_with_its_atom_put_in_its_element_eV": 1.76, "the_same_with_no_atom_moved_eV": 2.0, "element_as": "trigonal Te (space group P3_121)", "change_of_net_moment_muB": null}, "structure": {"cell": {"a": 4.346, "b": 13.097, "c": 6.294}, "sites": [["In", "4c", 0, 0.0102, 0.25], ["In", "4c", 0, 0.3408, 0.25], ["Te", "4c", 0, 0.674, 0.25]], "relaxed_in": "r²SCAN+rVV10", "starting_structure": "a calculated one from the Alexandria database"}, "ground_state": {"method": "r²SCAN+rVV10", "program": "dft", "energy_above_hull_meV_per_atom": 41, "magnetic_order": "none"}, "notes_on_the_results": {"notes": ["Relaxing moves the nearest atoms: 6 In by between 1.39 Å inwards and 0.22 Å outwards. The distances that shorten by 0.4 Å or more, to under 3.6 Å, are 3 In–In from 4.34 to 3.00 Å.", "A learned potential (PET-OMat) gave DFT its first guess. It also pushed the atoms around this vacancy to look for other minima, and the lowest that it reached in that way led DFT to the form that counts. Such a search can miss a still lower one. Also relaxed: the same site from its first guess, 0.01 eV higher (its largest move is In's 1.51 Å and its shortest new contact is In–In at 3.02 Å); the same site from the undistorted crystal, 0.15 eV higher (its largest move is In's 0.17 Å). Part of that comparison is only on the relaxation's coarser k-points.", "The remaining notes are on the crystal's structure and ground state.", "Another structure of this formula, one from Alexandria in space group P-3m1, lies 17 meV per atom below the crystal."]}, "run_times": {"this_property": ["The learned potential PET-OMat, relaxations of a supercell with a vacancy (47 atoms, 1 defect position): 73 s on 16 vCPUs (Intel Xeon).", "r²SCAN+rVV10 relaxation in a fixed cell, 4 runs (16 k-points): from 48 s (47 atoms, 5 steps) to 78 s (47 atoms, 9 steps) on 16 vCPUs (AMD EPYC), summing to 3.9 min.", "r²SCAN+rVV10 single point, 5 runs: from 22 s (47 atoms, 16 k-points) to 4.0 min (47 atoms, 128 k-points) on 16 vCPUs (AMD EPYC), summing to 10 min.", "r²SCAN+rVV10 single point (6 atoms, 128 k-points): 24 s on 4 vCPUs (Intel Xeon).", "Together these used 4.1 vCPU-hours.", "Its runs, timed or not, include those on the perfect crystal, but not any shared ones behind its element's energy."]}}